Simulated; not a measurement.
{"formula": "Y4Mg3Cu2", "space_group": "C2/m", "property": "electric field gradients and quadrupole couplings", "method": {"name": "r²SCAN", "program": "dft", "known_error": "In our tests on 74 crystals, 83 quadrupole couplings of various elements lay typically 10% from the measured ones, and within 25% four times in five, though small ones can be far off."}, "notes": ["The gradients are for atoms at rest. Vzz is the tensor's principal value of largest size. A coupling is the size of eQVzz/h, for the isotope's tabulated quadrupole moment Q (Stone, IAEA, INDC(NDS)-0833, 2021). A site's number counts its element's sites in the structure's order."], "caution": "Some of these results are doubtful; see the notes after them.", "structure": {"cell": {"a": 14.606, "b": 4.581, "c": 6.778, "beta": 104.69}, "sites": [["Y", "4i", 0.2276, 0, 0.1891], ["Y", "4i", 0.4225, 0, 0.6647], ["Mg", "2a", 0, 0, 0], ["Mg", "4i", 0.1029, 0, 0.6814], ["Cu", "4i", 0.3918, 0, 0.0599]], "relaxed_in": "r²SCAN", "starting_structure": "a calculated one from the Alexandria database"}, "values": {"sites": {"Y1": {"Vzz_1e21_V_per_m2": 3.42, "asymmetry": 0.55}, "Y2": {"Vzz_1e21_V_per_m2": -5.14, "asymmetry": 0.64}, "Mg1": {"Vzz_1e21_V_per_m2": 1.43, "asymmetry": 0.71, "isotope": "25Mg", "quadrupole_coupling_size_MHz": 6.88, "highest_NQR_line_MHz": 1.91}, "Mg2": {"Vzz_1e21_V_per_m2": -0.91, "asymmetry": 0.62, "isotope": "25Mg", "quadrupole_coupling_size_MHz": 4.4, "highest_NQR_line_MHz": 1.24}, "Cu": {"Vzz_1e21_V_per_m2": 4.36, "asymmetry": 0.1, "Vzz_axis": "towards a neighbouring Y", "isotope": "63Cu", "quadrupole_coupling_size_MHz": 23.2, "highest_NQR_line_MHz": 11.6}}}, "ground_state": {"method": "r²SCAN", "program": "dft", "energy_above_hull_meV_per_atom": 82, "magnetic_order": "none"}, "notes_on_the_results": {"notes": ["By Löwdin's projections, Cu's d orbitals hold 9.70 electrons, and dxy + dx²−y² − (dxz + dyz)/2 − dz² is +0.02, with z along the axis of Vzz. These counts move charge from anions to cations, so they compare only between sites with like neighbours, and to about 0.03 electron. A positive imbalance makes Vzz more positive, but uneven p orbitals, which aren't counted, often outweigh it.", "At Y1, Y2, Mg1 and Mg2, a coarser mesh of k-points may change the gradient by up to a quarter, or by 0.04 × 10²¹ V/m² where it is small."]}, "run_times": {"this_property": ["r²SCAN single point with electric field gradients, 2 runs (9 atoms): 22 s (960 k-points) and 31 s (1,920 k-points) on 16 vCPUs.", "r²SCAN single point (9 atoms, 432 k-points): 14 s on 16 vCPUs (AMD EPYC).", "Together these used 18 vCPU-minutes."]}}